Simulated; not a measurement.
{"formula": "TmYCr2O8", "space_group": "F222", "property": "relaxed structure and formation energy", "method": {"name": "r²SCAN+U (U = 1 eV on Cr)", "program": "our DFT code", "known_error": "On oxides and halides with a U in our tests, it missed measured formation enthalpies by 0.03 eV per atom and volumes by 1% on average. Its competing phases and elements may have used any of our builds. Put on one zero, their energies agreed within 0.13 meV per atom in nine of ten, but about one magnetic run in fifty ended in another state."}, "notes": ["A learned potential took the relaxation's first steps, and DFT finished it. No distortion of lower symmetry was looked for, except any that an order of spins or orbitals brings, so the crystal may be unstable against one.", "The hull is built from a list of measured and predicted phases of these elements, in the same method. Most of those were relaxed by a learned potential and then loosely by DFT, which in a few left the potential's cell as it was.", "The energies of the metals with a U, and of O₂, F₂ and Cl₂, each have a shift that is fitted to measured formation enthalpies.", "A label such as Cr1 counts that element's sites, in the structure's order.", "Our list of phases has no other structure of this formula, so none was compared.", "Tm is calculated as trivalent, with its 4f electrons held in the core, so their moment and levels are left out. Its PAW file is pslibrary's, regenerated with an added f projector that was set by agreement with VASP.", "Holding 4f in the core leaves false steps in formation energy from one lanthanide to the next. In our tests against measurement, and relative to La₂O₃, the sesquioxides in plain r²SCAN are bound too weakly by 0.4 eV for each Pr, 0.25 for Nd and 0.1 for Sm, and too strongly by up to 0.1 for Tb to Er and 0.2 for Tm. Gd's and Lu's, with 4f in the valence, are 0.15 and 0.2 too weak on that scale. The steps are smaller in alloys. The energy above the hull mostly cancels these steps. A frozen 4f shell overstates the lanthanides' contraction. In our r²SCAN tests against measured cells, insulators' volumes were typically 2% too large with Pr or Nd and 1 to 2% too small with Dy to Tm, against 0.5% too large with Y, La or Lu. Tm's empty 4f level may really lie below the conduction band, and narrow the gap.", "r²SCAN+U can choose the wrong magnetic order, or give one to a crystal that really has none.", "With a U, an order of the d orbitals can distort a crystal far more than it really does."], "caution": "Some of these results are doubtful; see the notes after them.", "values": {"formation_energy_eV_per_atom": -2.809, "energy_above_hull_meV_per_atom": 3, "band_gap_eV": 0.37, "gap_is_direct": false, "least_direct_gap_eV": 0.62, "density_g_per_cm3": 5.25, "volume_Å3_per_atom": 12.9, "magnetic_order_without_4f_moments": "ferromagnetic", "kind_of_order_is_decided_in_this_method": true, "net_moment_without_4f_moments_μB_per_formula_unit": 2.0, "dimensions_of_bonding": 3, "is_polar": false, "nearest_neighbours_Å": {"Cr–O": 1.69, "Tm–O": 2.27, "Y–O": 2.29}, "neighbours": {"Tm": "8 O (4 at 2.27 and 4 at 2.38 Å)", "Y": "8 O (4 at 2.29 and 4 at 2.42 Å)", "Cr1": "4 O at 1.69 Å [CrO₄ tetrahedron, angles 99 to 117°]", "Cr2": "4 O at 1.70 Å [CrO₄ tetrahedron, angles 101 to 116°]", "O1": "1 Cr at 1.70 Å, 1 Tm at 2.27 Å and 1 Y at 2.42 Å", "O2": "1 Cr at 1.69 Å, 1 Y at 2.29 Å and 1 Tm at 2.38 Å"}, "shortest_distances_of_other_pairs_Å": {"Tm–Cr": 3.1, "Y–Cr": 3.1, "Tm–Y": 3.86, "Cr–Cr": 3.86}, "lowest_mixture_of_other_formulas": [{"formula": "Y2Cr3O12", "space_group": "Pba2", "share_of_atoms": 0.472, "formation_energy_eV_per_atom": -2.413, "structure_is_by_analogy": true}, {"formula": "TmCrO3", "space_group": "Pnma", "share_of_atoms": 0.185, "formation_energy_eV_per_atom": -3.289, "structure_is_from": "the Materials Project"}, {"formula": "Tm5Cr2O12", "space_group": "C2", "share_of_atoms": 0.176, "formation_energy_eV_per_atom": -3.402, "structure_is_by_analogy": true}, {"formula": "YCrO4", "space_group": "I4_1/amd", "share_of_atoms": 0.167, "formation_energy_eV_per_atom": -2.792, "structure_is_from": "the Materials Project"}], "energy_above_that_mixture_meV_per_atom": 3}, "structure": {"cell": {"a": 6.208, "b": 9.967, "c": 10.011}, "sites": [["Tm", "4a", 0, 0, 0], ["Y", "4c", 0.25, 0.25, 0.25], ["Cr", "4b", 0, 0, 0.5], ["Cr", "4d", 0.25, 0.25, 0.75], ["O", "16k", 0.0769, 0.1593, 0.8448], ["O", "16k", 0.1768, 0.0939, 0.4117]], "relaxed_in": "r²SCAN+U (U = 1 eV on Cr)", "before_relaxation": {"source": "a calculated one from the Alexandria database", "space_group": "I-4m2", "cell": {"a": 7.174, "c": 6.269}, "sites": [["Tm", "2a", 0, 0, 0], ["Y", "2c", 0, 0.5, 0.25], ["Cr", "2b", 0, 0, 0.5], ["Cr", "2d", 0, 0.5, 0.75], ["O", "8i", 0.1832, 0, 0.6774], ["O", "8i", 0.3135, 0, 0.0762]]}}, "notes_on_the_results": {"notes": ["The crystal's structure is within 0.1 Å of space group I-4m2.", "The crystal's relaxation began in space group I-4m2 with 12 atoms in the primitive cell, and didn't keep that symmetry.", "Through its 8 O, Tm shares edges with 4 Y and 2 Cr, and corners with 4 Cr. Through its 8 O, Y shares edges with 4 Tm and 2 Cr, and corners with 4 Cr. Through its 4 O, Cr1 shares edges with 2 Tm, and corners with 4 Y. Through its 4 O, Cr2 shares edges with 2 Y, and corners with 4 Tm.", "The formation energy is relative to hcp Tm (taken without spin, though weak 5d moments would lower that metal by about 25 meV per atom in r²SCAN with 4f frozen), hcp Y (ferromagnetic in r²SCAN, unlike the real metal; the moments lower that metal by about 40 meV per Y atom), Cr's fitted energy and O₂'s fitted energy.", "Occupations of the d shells' natural orbitals, out of 1 for each spin, with U = 1 eV on Cr: Cr1, majority 0.95, 0.45, 0.43, 0.40, 0.39 and minority 0.38, 0.37, 0.35, 0.32, 0.25; Cr2, majority 0.96, 0.45, 0.42, 0.41, 0.38 and minority 0.38, 0.36 × 2, 0.32, 0.25.", "The electrons with a U may settle in several states, and this is the lowest that a search found in this cell. The orbitals with a U have less symmetry than the starting structure, and the atoms were free to follow.", "The band gap is indirect, from a point near k = (0.44, 1, 0) to a point near k = (0, 0.44, 0). Both edges of the gap belong to the majority spin. The least direct gap within one spin lies at a point near k = (0.22, 0.74, 0). Here k is in the reciprocal axes of the conventional cell.", "In our tests on oxides of tetravalent or pentavalent Cr, so narrow a gap in r²SCAN with a U was typically a quarter of HSE06's. So it may be several times too narrow, though the only one that we could set against measurement was too wide."]}, "run_times": {"relaxation_and_ground_state": ["The learned potential PET-OMat, first guess at the structure, which DFT may not use (12 atoms): 8 s on 4 vCPUs (AMD EPYC).", "Our DFT code, r²SCAN+U single point, 15 runs (12 atoms): from 14 s (72 k-points, light settings) to 63 s (256 k-points, spin-polarised) on 4 vCPUs (Intel Xeon), summing to 7.4 min.", "Our DFT code, r²SCAN+U single point, 8 runs (24 atoms, spin-polarised, light settings): from 26 s (48 k-points) to 60 s (64 k-points) on 16 vCPUs (Intel Xeon), summing to 5.3 min.", "Our DFT code, r²SCAN+U search for the lowest filling of the orbitals, 3 runs (12 atoms, 3×3×3 k-mesh, spin-polarised, light settings): 17 s to 3.6 min each on 4 vCPUs (Intel Xeon), summing to 5.5 min.", "Our DFT code, r²SCAN+U relaxation, 5 runs (spin-polarised): from 19 s (12 atoms, 5×5×5 k-mesh, 3 steps) to 1.9 min (24 atoms, 128 k-points, 5 steps) on 16 vCPUs (Intel Xeon), summing to 3.7 min.", "Our DFT code, r²SCAN+U single point with band energies, 2 runs (12 atoms, 256 k-points, spin-polarised): 30 s (bands at 151 k-points) and 37 s (bands at 62 k-points) on 16 vCPUs (Intel Xeon).", "Together these used 3.6 vCPU-hours."]}}